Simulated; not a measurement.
{"formula": "Sc2FeIn", "space_group": "P4/mmm", "property": "relaxed structure and formation energy", "method": {"name": "r²SCAN", "program": "dft", "known_error": "On magnetic metals in our tests, it missed measured formation enthalpies by 0.08 eV per atom and volumes by 2% on average. Its competing phases and elements may have used any of our builds. Put on one zero, their energies agreed within 0.13 meV per atom in nine of ten, but about one magnetic run in fifty ended in another state."}, "notes": ["A learned potential took the relaxation's first steps, and DFT finished it. No distortion of lower symmetry was looked for, except any that an order of spins or orbitals brings, so the crystal may be unstable against one.", "The hull is built from a list of measured and predicted phases of these elements, in the same method. Most of those were relaxed by a learned potential and then loosely by DFT, which in a few left the potential's cell as it was.", "In our tests the cohesive energies of 22 transition metals missed by 0.4 eV per atom on average, and a compound carries its elements' errors in proportion.", "The states at the Fermi level are averaged over about 0.1 eV.", "The formation energy is relative to hcp Sc (ferromagnetic in r²SCAN, unlike the real metal; the moments lower that metal by about 40 meV per Sc atom), ferromagnetic bcc Fe and tetragonal In.", "Our list of phases has no other structure of this formula, so none was compared.", "r²SCAN puts the magnetic metals Cr, Fe and Co too low in energy beside many of their compounds, so one that has been made can seem unstable, most of all where that element is among its competing phases. In our tests, the formation energies of CoSb, Co₂P, Zr₂Co, HfCo₂, FeGe, FeSi and Cr₃Si lay about 0.1 to 0.2 eV per atom above measured ones, but those of Pt's alloys with Cr or Fe (CrPt₃, FePt, FePt₃ and Fe₃Pt) lay about as far below.", "r²SCAN can give a metal moments that are too large, or that the real one lacks, and can choose the wrong order."], "values": {"formation_energy_eV_per_atom": -0.296, "energy_above_hull_meV_per_atom": 83, "cohesive_energy_eV_per_atom": 4.08, "band_gap_eV": 0.0, "states_at_fermi_level_per_eV_per_atom": 0.64, "unenhanced_sommerfeld_coefficient_mJ_per_K2_per_mol_of_atoms": 1.51, "density_g_per_cm3": 5.56, "volume_Å3_per_atom": 19.44, "magnetic_order": "antiferromagnetic", "kind_of_order_is_decided_in_this_method": true, "net_moment_μB_per_formula_unit": 0.0, "dimensions_of_bonding": 3, "is_polar": false, "nearest_neighbours_Å": {"Sc–Fe": 2.79, "Sc–In": 3.1}, "neighbours": {"Sc": "4 Fe at 2.79 Å, 5 Sc (1 at 3.04 and 4 at 3.30 Å) and 4 In at 3.10 Å", "Fe": "8 Sc at 2.79 Å [cube]", "In": "8 Sc at 3.10 Å and 4 In at 3.30 Å"}, "shortest_distances_of_other_pairs_Å": {"Fe–Fe": 3.3, "Fe–In": 3.56}, "lowest_mixture_of_other_formulas": [{"formula": "ScFe2", "space_group": "Fd-3m", "share_of_atoms": 0.375, "formation_energy_eV_per_atom": -0.164, "structure_is_from": "the Materials Project"}, {"formula": "Sc2In", "space_group": "P6_3/mmc", "share_of_atoms": 0.375, "formation_energy_eV_per_atom": -0.477, "structure_is_from": "the Materials Project"}, {"formula": "ScIn", "space_group": "P4/mmm", "share_of_atoms": 0.25, "formation_energy_eV_per_atom": -0.556, "structure_is_from": "the Materials Project"}], "energy_above_that_mixture_meV_per_atom": 83}, "structure": {"cell": {"a": 3.303, "c": 7.129}, "sites": [["Sc", "2g", 0, 0, 0.2131], ["Fe", "1c", 0.5, 0.5, 0], ["In", "1d", 0.5, 0.5, 0.5]], "relaxed_in": "r²SCAN", "before_relaxation": {"source": "a guess, made by putting other elements into another crystal's structure, and relaxing or resizing it with learned potentials", "space_group": "P4/mmm", "cell": {"a": 3.299, "c": 7.155}, "sites": [["Sc", "2g", 0, 0, 0.2125], ["Fe", "1c", 0.5, 0.5, 0], ["In", "1d", 0.5, 0.5, 0.5]]}}, "notes_on_the_results": {"notes": ["The relaxed crystal is itself among the listed phases, one built by analogy with a form of Sc₂RuIn."]}, "run_times": {"relaxation_and_ground_state": ["The learned potential PET-OMat, first guess at the structure, which DFT may not use (4 atoms): 8 s on 4 vCPUs (AMD EPYC).", "r²SCAN single point, 12 runs: from 5 s (4 atoms, 384 k-points, light settings) to 33 s (16 atoms, 128 k-points, spin-polarised, light settings) on 4 vCPUs, summing to 2.6 min.", "r²SCAN single point, 2 runs (spin-polarised): 8 s (16 atoms, 96 k-points, light settings) and 10 s (8 atoms, 1,350 k-points) on 16 vCPUs (AMD EPYC).", "r²SCAN relaxation, 2 runs (4 atoms, 486 k-points): 16 s (6 steps) and 27 s (spin-polarised, 7 steps) on 4 vCPUs.", "r²SCAN relaxation, 3 runs (spin-polarised): from 10 s (8 atoms, 256 k-points, 5 steps) to 28 s (8 atoms, 270 k-points, 6 steps) on 16 vCPUs, summing to 59 s.", "r²SCAN single point with band energies (8 atoms, 1,350 k-points, bands at 162 k-points, spin-polarised): 13 s on 16 vCPUs (AMD EPYC).", "Together these used 38 vCPU-minutes."]}}